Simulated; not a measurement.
{"formula": "Mg4MnSe5", "space_group": "I-4", "property": "infrared spectrum", "method": {"name": "r²SCAN+rVV10, from the harmonic vibrations at Γ and the Born charges, with those charges from Berry phases, and with the electronic permittivity in HSE06", "program": "dft", "known_error": "In our tests of r²SCAN on 200 measured infrared and Raman lines of 41 crystals, half of the frequencies were within 1.6% and nine in ten within 7%, soft ones worst, but no intensity was compared with a measurement; none of those tests was on a magnet."}, "notes": ["By symmetry, the optical modes are 6A, seen in Raman spectra alone; and 7B + 7E, seen in both Raman and infrared spectra.", "Only a few kinds of bond are examined in naming a mode's motion, so it may also stretch others.", "The magnetic order has less symmetry than the atoms, and the modes are averaged over its domains, so any splitting that it causes is left out.", "The lines are at their harmonic, transverse frequencies. Stability away from Γ wasn't calculated. Intensities are areas, averaged over directions and for a mole of the formula as it's written. A relative one has the largest as 100, and is null where symmetry forbids the line. Brackets give the direction of the field that is absorbed. Only the main shares of the kinetic energy are given.", "The remaining notes are on the crystal's structure and ground state.", "Without a U, the gap in r²SCAN+rVV10 of a compound with moments on an open d shell can be several times too narrow.", "r²SCAN+rVV10 can choose the wrong magnetic order, or give one to a crystal that really has none."], "caution": "Some of these results are doubtful; see the notes after them.", "structure": {"cell": {"a": 9.348, "c": 5.913}, "sites": [["Mg", "8g", 0.1002, 0.2994, 0.4993], ["Mn", "2a", 0, 0, 0], ["Se", "2c", 0, 0.5, 0.25], ["Se", "8g", 0.0988, 0.8013, 0.7525]], "relaxed_in": "r²SCAN+rVV10", "starting_structure": "a calculated one, made by putting other elements into a structure from the Materials Project or the Crystallography Open Database and relaxing it with the learned potential PET-OMat"}, "values": {"infrared_active_lines": 14, "strongest_line_cm-1": 274, "its_intensity_km_per_mol": 817, "total_intensity_km_per_mol": 2598, "highest_polar_longitudinal_frequency_cm-1": 337, "lines": [{"frequency_cm-1": 81, "symmetry": "E (⊥ c)", "relative_intensity": 0, "raman_active": true, "kinetic_energy": "Se 63%, Mn 24%"}, {"frequency_cm-1": 84, "symmetry": "B (∥ c)", "relative_intensity": 0, "raman_active": true, "kinetic_energy": "Se 72%, Mg 18%"}, {"frequency_cm-1": 87, "symmetry": "A", "relative_intensity": null, "raman_active": true, "kinetic_energy": "Se 76%, Mg 24%"}, {"frequency_cm-1": 96, "symmetry": "B (∥ c)", "relative_intensity": 0, "raman_active": true, "kinetic_energy": "Se 66%, Mn 18%, Mg 17%"}, {"frequency_cm-1": 101, "symmetry": "E (⊥ c)", "relative_intensity": 0, "raman_active": true, "kinetic_energy": "Se 76%, Mg 21%"}, {"frequency_cm-1": 104, "symmetry": "A", "relative_intensity": null, "raman_active": true, "kinetic_energy": "Se 78%, Mg 22%"}, {"frequency_cm-1": 156, "symmetry": "B (∥ c)", "relative_intensity": 0, "raman_active": true, "kinetic_energy": "Se 94%"}, {"frequency_cm-1": 157, "symmetry": "E (⊥ c)", "relative_intensity": 0, "raman_active": true, "kinetic_energy": "Se 95%"}, {"frequency_cm-1": 162, "symmetry": "A", "relative_intensity": null, "raman_active": true, "kinetic_energy": "Se 97%"}, {"frequency_cm-1": 215, "symmetry": "E (⊥ c)", "relative_intensity": 27, "raman_active": true, "kinetic_energy": "Mn 60%, Se 40%", "motion": "stretches Mn–Se"}, {"frequency_cm-1": 216, "symmetry": "B (∥ c)", "relative_intensity": 13, "raman_active": true, "kinetic_energy": "Mn 58%, Se 42%", "motion": "stretches Mn–Se"}, {"frequency_cm-1": 270, "symmetry": "A", "relative_intensity": null, "raman_active": true, "kinetic_energy": "Mg 75%, Se 25%", "motion": "stretches Mg–Se"}, {"frequency_cm-1": 272, "symmetry": "B (∥ c)", "relative_intensity": 2, "raman_active": true, "kinetic_energy": "Mg 75%, Se 25%", "motion": "stretches Mg–Se"}, {"frequency_cm-1": 274, "symmetry": "E (⊥ c)", "relative_intensity": 100, "raman_active": true, "kinetic_energy": "Mg 77%, Se 23%", "motion": "stretches Mg–Se"}, {"frequency_cm-1": 277, "symmetry": "B (∥ c)", "relative_intensity": 86, "raman_active": true, "kinetic_energy": "Mg 77%, Se 23%", "motion": "stretches Mg–Se"}, {"frequency_cm-1": 278, "symmetry": "E (⊥ c)", "relative_intensity": 40, "raman_active": true, "kinetic_energy": "Mg 79%, Se 21%", "motion": "stretches Mg–Se"}, {"frequency_cm-1": 278, "symmetry": "A", "relative_intensity": null, "raman_active": true, "kinetic_energy": "Mg 79%, Se 21%", "motion": "stretches Mg–Se"}, {"frequency_cm-1": 287, "symmetry": "E (⊥ c)", "relative_intensity": 45, "raman_active": true, "kinetic_energy": "Mg 90%", "motion": "stretches Mg–Se"}, {"frequency_cm-1": 292, "symmetry": "B (∥ c)", "relative_intensity": 5, "raman_active": true, "kinetic_energy": "Mg 94%", "motion": "stretches Mg–Se"}, {"frequency_cm-1": 298, "symmetry": "A", "relative_intensity": null, "raman_active": true, "kinetic_energy": "Mg 97%", "motion": "stretches Mg–Se"}]}, "ground_state": {"method": "r²SCAN+rVV10", "program": "dft", "energy_above_hull_meV_per_atom": 31, "magnetic_order": "antiferromagnetic", "kind_of_order_is_decided_in_this_method": false}, "notes_on_the_results": {"notes": ["Those differ slightly, which adds to the error of any difference between the runs, and can by itself fail a check.", "The field's k-mesh was a little too coarse. So HSE06's response is corrected by half of the change that PBEsol+U shows from that mesh to a converged one, since HSE06's electronic permittivity changed by about that share in our tests. Uncorrected, the mean electronic permittivity is 4.38. In our tests HSE06's electronic permittivity was 5% below the measured one in MnO, and 7 to 25% below PBEsol+U's in four oxides.", "The second strongest line, at 277 cm⁻¹, is 86% as strong as the strongest, so a small error could make them change places.", "The Born charges, as means over directions and each element's atoms, are 1.91 for Mg, 1.81 for Mn and −1.89 for Se.", "The remaining notes are on the crystal's structure and ground state.", "The magnetic order is undecided, since the lowest states are too close to rank with confidence.", "The gap depends on the order: in r²SCAN+rVV10 and on the same k-points, another state, with a net moment of 5.0 μB per formula unit, has a gap that is 0.21 eV narrower."]}, "run_times": {"this_property": ["r²SCAN+rVV10 finite-difference Γ-point phonons with their ground state (20 atoms, 40 k-points, spin-polarised): 20 min on 16 vCPUs (AMD EPYC).", "r²SCAN+rVV10 single point with Berry-phase polarisation, 34 runs (20 atoms, 48 k-points, spin-polarised): 22 to 64 s each on 16 vCPUs, summing to 20 min.", "r²SCAN+rVV10 single point with Berry-phase polarisation, 23 runs (20 atoms, 48 k-points, spin-polarised): 66 s to 8.2 min each on 4 vCPUs, summing to 60 min.", "r²SCAN+rVV10 single point with Berry-phase polarisation, 4 runs (20 atoms, 48 k-points, spin-polarised): 4 s each on one H100 GPU, summing to 17 s.", "HSE06 single point (20 atoms, 12 k-points, spin-polarised): 54 s on 16 vCPUs (AMD EPYC).", "HSE06 DFPT permittivity and Born charges with their ground state (20 atoms, 12 k-points, spin-polarised): 22 min on 32 vCPUs (AMD EPYC).", "PBEsol+U single point, 2 runs (20 atoms, spin-polarised): 53 s (24 k-points) and 2.2 min (84 k-points) on 4 vCPUs (Intel Xeon).", "PBEsol+U single point with band energies (20 atoms, 84 k-points, bands at 90 k-points, spin-polarised): 6 s on one H100 GPU.", "PBEsol+U single point with band energies (20 atoms, 84 k-points, bands at 14 k-points, spin-polarised): 51 s on 16 vCPUs (AMD EPYC).", "PBEsol+U DFPT permittivity and Born charges with their ground state (20 atoms, 12 k-points, spin-polarised): 2.9 min on 16 vCPUs (AMD EPYC).", "PBEsol+U DFPT permittivity and Born charges with their ground state (20 atoms, 40 k-points, further k-points of its own for the field's response, spin-polarised): 6.3 min on 16 vCPUs (AMD EPYC).", "Together these used 29 vCPU-hours and 23 s of an H100."]}}